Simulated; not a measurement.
{"material": "amorphous SiO₂/largely crystalline HfO₂ with an oxide layer of 50% Be and 50% Ga", "family": "dipole layers between amorphous silica and largely crystalline hafnia", "design": {"dopant": "Be", "codopant": "Ga", "share": 50}, "added_cations_1e14_per_cm2": {"Be": 3.63, "Ga": 3.63}, "method": "Learned potentials made this structure. NEP89 quenched the two films, and PET-MAD relaxed them, and then, with every mass set to 25 u, melted the middle of the stack at 5000 K, held it at 3200 K for 4.5 ps, cooled it to 1400 K in 9 ps and then to 100 K, and relaxed it. r²SCAN at 500 eV (PAW, Γ point, dipole correction) then relaxed it for up to 12 steps, towards 0.12 eV/Å. Atoms tagged 0 stayed where the potentials put them, and those tagged 2 moved as one body. The undoped stacks' and crystalline oxides' values were calculated beforehand in the DFT code, with the same PAW files. A threshold shift is the vacuum step of a blank, which is the same stack with a layer of HfO₂, less this stack's.", "check_against_measurements": "This method missed its check: for six elements, differences between mean shifts were 0.32 V off, where 0.25 was allowed and predicting no change gives 0.44. That supports a large change's direction, and not its size. The other quantities are unchecked. No measured shift was compared for Be. No measured shift was compared for Ga.", "limits": "There is no silicon channel, gate metal or fixed charge, and the layer was put at the interface by hand. The potentials have no explicit long-range electrostatics. PET-MAD's energies favour large dipoles more than r²SCAN's do, so it probably exaggerates differences between layers. The slab's free faces can set its gap. The melt's height is fixed by an assumed volume for each oxide, which the added thickness mostly repeats.", "note": "This is one small glass. Its step scatters from glass to glass by 0.6 to 1.2 V, depending on the layer, so only the mean of many is a prediction. A state's shares are as the DFT code divides it among the atoms, and another division would give other shares.", "zero_of_the_shifts": "The blank only adds HfO₂ to HfO₂, which should shift nothing, yet its vacuum step lies 0.26 ± 0.05 V from that of the stack with no layer, for an unknown cause. So the zero of these shifts is unsure by about that much, and those from the blank were mostly more negative than the measured ones.", "threshold_shift_of_all_cells_V": {"mean": 0.03, "standard_error": 0.076, "cells": 126, "mean_from_the_stack_with_no_layer": 0.293}, "r2SCAN": {"vacuum_step_hafnia_less_silica_eV": -1.871, "slab_gap_eV": 3.831, "highest_filled_state_shares": {"O": 0.95, "Si": 0.03, "Hf": 0.01, "Be": 0.01, "Ga": 0.0}, "lowest_empty_state_shares": {"O": 0.47, "Si": 0.0, "Hf": 0.36, "Be": 0.0, "Ga": 0.17}, "threshold_shift_V": 0.244, "largest_force_left_eV_per_angstrom": 0.913, "dopants": {"Be": {"effective_coordination_number": 3.23, "oxygen_bond_angstrom": 1.576, "share_of_its_oxygens_on_Si": 0.85, "share_of_its_oxygens_on_Hf": 0.38}, "Ga": {"effective_coordination_number": 4.01, "oxygen_bond_angstrom": 1.852, "share_of_its_oxygens_on_Si": 0.2, "share_of_its_oxygens_on_Hf": 0.87}}, "Si_O_Si_bridges": 40, "oxygens_on_one_Si": 16, "O_O_bonds": 0}, "structure_from_the_learned_potentials": {"cell_angstrom": [10.5, 10.5, 28.0], "elements": "O O O Si O Si Si Si O O O O O O Si O Si Si O O O O O O Si O Si O O Si Si Si O Si O O O Si Si O O O O O O O O Si O O O Si O Si O O O O O O Si O Si O Si O Si O Si O Si O O O O O O O Hf O O O O O O Hf Hf Hf O Hf O Hf O O Hf O O O O O O O O O O Hf O O Hf O O O O Hf O Hf Hf O O O O Hf O Hf O O Hf O O O Hf Hf O O Hf Hf Hf Hf O Hf Hf O O Hf Be Ga Be O O Ga O O Ga O O O Be O O Ga Be O", "tags": "101000111111111001111000110001010101111100111011101011100000001001110000112112112122122211111222121211211222112211112222212112211111212222212221111111111111111111", "positions_angstrom": [[4.93, 7.71, 11.228], [4.009, 0.845, 5.721], [4.952, 1.67, 10.911], [4.506, 9.771, 5.836], [3.148, 3.468, 6.189], [2.521, 4.906, 6.785], [3.57, 5.052, 9.718], [8.065, 2.284, 9.5], [4.623, 2.985, 13.372], [0.978, 7.973, 10.049], [0.868, 3.437, 9.79], [8.808, 9.13, 17.918], [2.52, 5.881, 10.609], [9.208, 7.684, 12.476], [2.96, 2.89, 13.528], [4.399, 2.02, 8.081], [7.486, 9.611, 6.028], [4.942, 2.426, 9.528], [2.576, 3.87, 14.765], [4.445, 10.014, 12.211], [8.117, 1.143, 10.702], [7.993, 0.663, 5.886], [10.472, 0.589, 6.271], [8.596, 8.468, 5.614], [5.505, 9.242, 11.295], [7.348, 6.734, 10.757], [9.773, 7.464, 6.169], [3.448, 8.718, 5.125], [9.188, 4.302, 8.299], [3.85, 10.403, 13.667], [3.411, 1.947, 6.784], [8.208, 8.039, 11.319], [0.634, 7.739, 5.28], [10.007, 4.28, 9.799], [2.069, 1.305, 7.442], [2.794, 9.27, 14.147], [9.502, 0.177, 15.786], [8.241, 1.588, 12.26], [1.142, 6.678, 11.022], [8.721, 3.492, 10.394], [2.666, 6.396, 6.077], [0.243, 10.16, 8.667], [8.953, 8.67, 9.998], [3.556, 3.437, 9.984], [1.342, 7.213, 12.606], [9.349, 5.873, 6.097], [5.66, 9.813, 9.773], [9.096, 9.93, 14.404], [8.418, 0.321, 13.257], [8.902, 1.745, 8.165], [6.522, 2.736, 9.175], [9.834, 4.478, 6.81], [5.106, 5.331, 10.158], [9.741, 2.925, 14.235], [10.385, 5.686, 10.601], [1.863, 9.152, 6.965], [10.144, 7.732, 7.746], [6.03, 9.548, 5.255], [9.42, 3.087, 6.005], [0.948, 4.583, 6.959], [9.185, 1.55, 6.565], [3.348, 5.159, 8.142], [5.823, 6.761, 10.248], [7.209, 9.273, 7.591], [2.166, 7.961, 5.851], [6.49, 4.929, 14.725], [10.311, 8.636, 9.116], [5.198, 0.166, 14.556], [1.078, 0.036, 7.327], [4.611, 9.432, 7.434], [5.838, 8.989, 8.389], [5.655, 7.423, 8.777], [8.323, 2.689, 15.048], [8.216, 1.032, 18.606], [1.639, 4.132, 22.822], [10.446, 7.088, 14.921], [2.961, 7.301, 18.602], [4.078, 0.623, 22.872], [4.351, 0.665, 17.483], [5.439, 2.602, 16.43], [1.674, 2.385, 20.866], [10.278, 4.405, 14.544], [1.638, 0.632, 22.819], [6.89, 7.626, 22.823], [0.379, 0.42, 19.282], [5.515, 4.126, 21.349], [0.267, 4.128, 21.347], [8.184, 5.875, 22.447], [0.817, 3.995, 19.195], [6.419, 3.018, 14.679], [0.46, 1.898, 14.442], [1.496, 5.87, 18.746], [0.313, 5.966, 17.118], [4.08, 4.125, 22.873], [5.515, 0.624, 21.35], [9.328, 0.628, 22.875], [7.024, 9.076, 11.847], [1.676, 9.376, 20.865], [7.989, 6.618, 16.997], [9.331, 4.127, 22.873], [5.488, 7.752, 15.388], [0.45, 7.597, 19.186], [9.647, 2.38, 21.057], [2.798, 5.256, 17.121], [6.226, 7.727, 19.144], [8.182, 9.374, 22.448], [9.652, 9.38, 21.059], [4.398, 2.374, 21.059], [7.013, 9.631, 18.744], [5.425, 5.921, 17.146], [6.925, 5.877, 20.864], [9.65, 5.877, 21.054], [0.87, 9.185, 16.956], [1.265, 5.372, 15.358], [2.898, 0.954, 16.212], [6.922, 5.833, 18.711], [8.18, 2.377, 22.45], [4.4, 9.374, 21.057], [6.926, 9.371, 20.866], [6.89, 4.129, 22.82], [1.64, 7.625, 22.816], [1.215, 0.378, 15.361], [1.676, 5.873, 20.861], [9.817, 7.696, 16.731], [9.355, 2.676, 12.668], [4.4, 5.874, 21.057], [0.264, 0.63, 21.349], [5.612, 0.55, 19.255], [0.526, 1.611, 17.113], [3.444, 2.681, 18.271], [1.974, 9.151, 18.681], [1.595, 2.077, 18.72], [9.332, 7.625, 22.869], [8.007, 8.804, 14.924], [0.267, 7.626, 21.344], [5.518, 7.624, 21.35], [2.931, 5.874, 22.445], [2.93, 2.376, 22.448], [4.08, 7.624, 22.873], [4.479, 4.045, 17.424], [2.932, 9.373, 22.447], [6.924, 2.375, 20.867], [6.887, 0.625, 22.82], [3.844, 7.287, 16.664], [5.369, 2.277, 12.198], [6.713, 6.401, 15.683], [2.335, 7.824, 13.797], [5.547, 4.325, 19.128], [2.165, 3.248, 12.204], [6.298, 9.411, 15.3], [8.243, 4.308, 18.847], [2.893, 0.41, 18.934], [7.981, 2.635, 19.299], [3.685, 9.172, 17.246], [2.674, 6.888, 15.024], [0.07, 9.412, 13.958], [10.404, 7.805, 13.436], [6.16, 10.102, 16.986], [2.855, 1.208, 13.669], [9.709, 0.342, 17.691], [2.021, 3.178, 10.727], [6.81, 2.248, 12.74]]}, "structure_after_r2SCAN": {"cell_angstrom": [10.5, 10.5, 28.0], "elements": "O O O Si O Si Si Si O O O O O O Si O Si Si O O O O O O Si O Si O O Si Si Si O Si O O O Si Si O O O O O O O O Si O O O Si O Si O O O O O O Si O Si O Si O Si O Si O Si O O O O O O O Hf O O O O O O Hf Hf Hf O Hf O Hf O O Hf O O O O O O O O O O Hf O O Hf O O O O Hf O Hf Hf O O O O Hf O Hf O O Hf O O O Hf Hf O O Hf Hf Hf Hf O Hf Hf O O Hf Be Ga Be O O Ga O O Ga O O O Be O O Ga Be O", "tags": "101000111111111001111000110001010101111100111011101011100000001001110000112112112122122211111222121211211222112211112222212112211111212222212221111111111111111111", "positions_angstrom": [[4.93, 7.68, 11.233], [4.009, 0.845, 5.721], [4.781, 1.416, 10.749], [4.506, 9.771, 5.836], [3.148, 3.468, 6.189], [2.521, 4.906, 6.785], [3.56, 4.985, 9.709], [8.051, 2.177, 9.516], [4.47, 2.133, 13.363], [0.986, 7.892, 10.068], [0.901, 3.357, 9.743], [8.667, 8.27, 17.836], [2.49, 5.769, 10.602], [9.232, 7.421, 12.446], [2.814, 2.182, 13.452], [4.399, 2.02, 8.081], [7.486, 9.611, 6.028], [4.923, 2.366, 9.538], [2.439, 3.199, 14.654], [4.744, 10.102, 12.321], [8.087, 0.917, 10.573], [7.993, 0.663, 5.886], [10.472, 0.589, 6.271], [8.596, 8.468, 5.614], [5.599, 9.159, 11.282], [7.339, 6.615, 10.705], [9.773, 7.464, 6.169], [3.448, 8.718, 5.125], [9.188, 4.302, 8.299], [3.784, 9.859, 13.691], [3.411, 1.947, 6.784], [8.259, 7.856, 11.289], [0.634, 7.739, 5.28], [10.014, 4.157, 9.752], [2.069, 1.305, 7.442], [3.077, 8.453, 13.731], [9.229, -0.399, 15.733], [8.182, 1.064, 12.183], [1.087, 6.526, 10.966], [8.781, 3.336, 10.387], [2.666, 6.396, 6.077], [0.243, 10.16, 8.667], [8.991, 8.574, 10.012], [3.563, 3.386, 10.01], [1.25, 6.777, 12.606], [9.349, 5.873, 6.097], [5.72, 9.77, 9.791], [9.009, 9.358, 14.3], [8.742, -0.178, 13.047], [8.902, 1.745, 8.165], [6.51, 2.686, 9.268], [9.834, 4.478, 6.81], [5.08, 5.301, 10.146], [9.543, 2.482, 14.161], [10.34, 5.58, 10.515], [1.863, 9.152, 6.965], [10.144, 7.732, 7.746], [6.03, 9.548, 5.255], [9.42, 3.087, 6.005], [0.948, 4.583, 6.959], [9.185, 1.55, 6.565], [3.348, 5.159, 8.142], [5.809, 6.714, 10.222], [7.209, 9.273, 7.591], [2.166, 7.961, 5.851], [6.264, 4.229, 14.543], [10.341, 8.61, 9.122], [4.929, -0.456, 14.847], [1.078, 0.036, 7.327], [4.611, 9.432, 7.434], [5.838, 8.989, 8.389], [5.655, 7.423, 8.777], [8.178, 2.188, 15.018], [8.115, 0.123, 18.618], [1.554, 3.254, 22.709], [10.378, 6.521, 14.961], [2.86, 6.535, 18.501], [3.993, -0.256, 22.759], [4.275, -0.135, 17.365], [5.357, 1.841, 16.351], [1.59, 1.507, 20.752], [10.12, 3.96, 14.379], [1.553, -0.247, 22.706], [6.806, 6.748, 22.71], [0.333, -0.452, 19.171], [5.431, 3.248, 21.236], [0.183, 3.25, 21.234], [8.099, 4.997, 22.334], [0.781, 3.149, 19.1], [6.266, 2.314, 14.581], [0.264, 1.468, 14.424], [1.46, 5.007, 18.624], [0.263, 5.062, 17.012], [3.996, 3.246, 22.76], [5.431, -0.254, 21.237], [9.244, -0.251, 22.762], [7.096, 8.917, 11.815], [1.592, 8.498, 20.752], [7.939, 5.79, 16.892], [9.247, 3.248, 22.759], [5.445, 6.999, 15.354], [0.314, 6.71, 18.996], [9.562, 1.501, 20.944], [2.772, 4.504, 17.014], [6.115, 6.847, 19.055], [8.097, 8.496, 22.335], [9.567, 8.502, 20.946], [4.314, 1.496, 20.946], [6.892, 8.765, 18.661], [5.383, 5.099, 17.059], [6.841, 4.999, 20.75], [9.565, 4.999, 20.94], [0.66, 8.548, 16.951], [1.19, 4.717, 15.23], [2.588, 0.352, 16.396], [6.866, 4.972, 18.602], [8.096, 1.498, 22.336], [4.316, 8.495, 20.944], [6.842, 8.493, 20.753], [6.806, 3.25, 22.706], [1.555, 6.747, 22.703], [0.914, -0.052, 15.403], [1.592, 4.995, 20.747], [9.81, 6.855, 16.829], [9.102, 2.307, 12.616], [4.316, 4.996, 20.943], [0.18, -0.248, 21.236], [5.499, -0.297, 19.144], [0.208, 0.963, 17.122], [3.398, 1.937, 18.296], [1.884, 8.394, 18.582], [1.546, 1.237, 18.584], [9.247, 6.746, 22.756], [7.798, 8.308, 14.587], [0.183, 6.748, 21.231], [5.434, 6.746, 21.236], [2.847, 4.996, 22.332], [2.846, 1.498, 22.335], [3.996, 6.746, 22.76], [4.394, 3.244, 17.359], [2.847, 8.495, 22.334], [6.839, 1.497, 20.754], [6.803, -0.253, 22.706], [3.794, 6.514, 16.584], [5.167, 1.287, 12.188], [6.634, 5.604, 15.597], [2.392, 7.143, 13.669], [5.496, 3.488, 19.036], [2.109, 2.524, 12.081], [6.162, 8.696, 15.214], [8.173, 3.454, 18.778], [2.858, -0.407, 18.889], [7.886, 1.776, 19.176], [3.531, 8.416, 17.075], [2.61, 6.22, 14.945], [0.077, 8.887, 14.089], [10.388, 7.341, 13.489], [6.066, 9.249, 16.938], [2.609, 0.51, 13.773], [9.58, -0.522, 17.631], [2.038, 2.932, 10.645], [6.663, 1.35, 12.759]]}, "run_times": ["melt and quench of 2 cells with the learned potential PET-MAD, 64 runs (162 atoms): 2,162 to 5,181 s each on 4 vCPUs (AMD EPYC, Intel Xeon).", "r²SCAN relaxation, 127 runs (162 atoms): 99 to 544 s each on 16 vCPUs (AMD EPYC, Intel Xeon).", "HSE06 single point, 4 runs (162 atoms): 390 to 727 s each on 16 vCPUs (AMD EPYC, Intel Xeon)."]}